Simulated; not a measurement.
{"material": "GaN with Be on 12.5% of the cation sites and compensating vacancies on 4.17% of the N sites, stress-free", "wanted": "its permittivity, stiffness and piezoelectric constants", "series": ["Wurtzites with 6 Be on cation sites and 2 anion vacancies, in a cell of 48 formula units, stress-free: the host changes", "GaN with 6 X on cation sites and 2 anion vacancies, in a cell of 48 formula units, stress-free: the element X changes", "GaN with 3n Be on cation sites and n anion vacancies, in a cell of 48 formula units, stress-free: the number n changes"], "method": "Plane-wave PAW DFT in our DFT code, at 0 K, in a neutral periodic cell of 48 formula units, Ga42Be6N46, with a smooth cutoff centred at 570 eV (510 in HSE06). Structures were searched with the learned potential PET-MAD, and relaxed on the forces of r²SCAN+rVV10. The cations are in one fixed quasi-random arrangement. Vacancies and guest anions are on the lowest sites that a search of the stress-free phase found. The cell's a and c are relaxed, and it keeps its hexagonal shape. Values in r²SCAN, PBEsol, LDA and HSE06 are each relaxed again in that functional, on its own lattice. Gaps are between the last filled and the first empty level on four k-points that include Γ, after a search for lower electronic states. Optical permittivities and Born charges are by perturbation theory, on k-points that our DFT code refines. The ions' harmonic response, the stiffness and the Berry phases are by finite differences on a shifted 2×2×2 k-mesh, and in HSE06 on those four points.", "definitions": "Permittivities are relative and at fixed strain, stiffnesses are at fixed field, and piezoelectric constants are the proper ones. All are those of one domain, with no part from moving walls, hopping defects or a change of phase. Axis 3 is c, from a cation to the anion that it bonds along c, and the tensors are averaged about it. d33f = e33/C33 and e31f = e31 − e33·C13/C33 are a clamped film's, kt² = e33²/(e33² + ε₀·ε33·C33), and the sound speed is the longitudinal one at open circuit. The effective polar frequency is that at which one vibration with all the Born charges' strength would give the ions' part of the permittivity. The shifts are means along axis 3, for a field or a strain along it, and linearity is tested only there. Coordinations are Hoppe's effective ones.", "known_errors": ["Mean errors of r²SCAN+rVV10 against measurements at room temperature, with marks that were set beforehand: undoped wurtzites' stiffness, 5% on 15 values (mark 10%); undoped wurtzites' piezoelectric constants, 17% on 6 values (mark 20%); undoped wurtzites' static permittivity, 8% on 5 values (mark 15%); d33 in wurtzite alloys other than AlScN, 57% on 4 values (mark 30%), which misses; their gain in d33, 37% on 6 changes with doping (mark 50%); wurtzites' optical permittivity, 12% on 11 values (mark 10%) and 37% on 5 changes with doping (mark 50%), which misses.", "For GaN alone, the sizes were off by these amounts: static permittivity +0 to +1% (2 values); stiffness −2 to +5% (5 values); optical permittivity +1% (1 value).", "Most alloys' measured values are films' or resonators', and laboratories differ by up to about half, so that error may not all be the method's. Strained films, GaN's piezoelectric constants and hosts other than AlN, GaN and ZnO weren't checked against measurements.", "Against denser k-meshes, in three alloys, the semilocal permittivities, stiffnesses and e33 moved by 0.2% at most, and the shears' e by under 2%.", "In 8 polar cells VASP, along our DFT code's patterns of shifts, differed on average by 12.6% in the ions' part of ε33, 1.2% in e33 and 0.3% in C33.", "In 12 nitride alloys, the standard deviation between two or three quasi-random arrangements was 0 to 8% in e33, 1 to 12% in d33f and 0 to 5% in ε33."], "phases": {"wurtzite": {"static_permittivity_33": {"r²SCAN+rVV10": 10.21, "r²SCAN": 10.27, "PBEsol": 10.82, "LDA": 10.4, "HSE06": 9.9}, "static_permittivity_11": {"r²SCAN+rVV10": 9.3, "r²SCAN": 9.33, "PBEsol": 9.85, "LDA": 9.51, "HSE06": 8.94}, "optical_permittivity_33": {"r²SCAN+rVV10": 5.46, "r²SCAN": 5.42, "PBEsol": 5.94, "LDA": 5.76, "HSE06": 5.07}, "optical_permittivity_11": {"r²SCAN+rVV10": 5.33, "r²SCAN": 5.3, "PBEsol": 5.79, "LDA": 5.63, "HSE06": 4.96}, "e33_C_per_m2": {"r²SCAN+rVV10": 0.74, "r²SCAN": 0.68, "PBEsol": 0.71, "LDA": 0.77, "HSE06": 0.72}, "e31_C_per_m2": {"r²SCAN+rVV10": -0.42, "r²SCAN": -0.39, "PBEsol": -0.42, "LDA": -0.45, "HSE06": -0.4}, "e15_C_per_m2": {"r²SCAN+rVV10": -0.28, "r²SCAN": -0.25, "PBEsol": -0.27, "LDA": -0.29, "HSE06": -0.26}, "d33_pm_per_V": {"r²SCAN+rVV10": 2.7, "r²SCAN": 2.5, "PBEsol": 2.8, "LDA": 2.8, "HSE06": 2.6}, "d31_pm_per_V": {"r²SCAN+rVV10": -1.5, "r²SCAN": -1.4, "PBEsol": -1.5, "LDA": -1.5, "HSE06": -1.4}, "d15_pm_per_V": {"r²SCAN+rVV10": -3.2, "r²SCAN": -2.9, "PBEsol": -3.3, "LDA": -3.4, "HSE06": -2.9}, "d33f_pm_per_V": {"r²SCAN+rVV10": 1.99, "r²SCAN": 1.86, "PBEsol": 2.03, "LDA": 2.05, "HSE06": 1.94}, "e31f_C_per_m2": {"r²SCAN+rVV10": -0.61, "r²SCAN": -0.56, "PBEsol": -0.59, "LDA": -0.64, "HSE06": -0.58}, "thickness_coupling_kt2_percent": {"r²SCAN+rVV10": 1.6, "r²SCAN": 1.4, "PBEsol": 1.5, "LDA": 1.7, "HSE06": 1.6}, "C33_GPa": {"r²SCAN+rVV10": 370, "r²SCAN": 366, "PBEsol": 350, "LDA": 374, "HSE06": 368}, "C11_GPa": {"r²SCAN+rVV10": 333, "r²SCAN": 331, "PBEsol": 314, "LDA": 334, "HSE06": 336}, "C12_GPa": {"r²SCAN+rVV10": 127, "r²SCAN": 123, "PBEsol": 119, "LDA": 129, "HSE06": 124}, "C13_GPa": {"r²SCAN+rVV10": 93, "r²SCAN": 89, "PBEsol": 88, "LDA": 95, "HSE06": 92}, "C44_GPa": {"r²SCAN+rVV10": 87, "r²SCAN": 88, "PBEsol": 82, "LDA": 86, "HSE06": 91}, "sound_speed_along_c_km_per_s": {"r²SCAN+rVV10": 8.13, "r²SCAN": 8.1, "PBEsol": 7.92, "LDA": 8.08, "HSE06": 8.13}, "gap_eV": {"r²SCAN+rVV10": 1.46, "r²SCAN": 1.56, "PBEsol": 1.22, "LDA": 1.23, "HSE06": 2.45}, "lattice_constants_A": {"r²SCAN+rVV10": [3.151, 5.129], "r²SCAN": [3.159, 5.139], "PBEsol": [3.156, 5.139], "LDA": [3.127, 5.095], "HSE06": [3.159, 5.132]}, "what_explains_them_in_r²SCAN+rVV10": {"c_over_a": 1.627, "mean_u": 0.3765, "least_and_most_buckling_of_a_column_A": [0.36, 0.8], "volume_per_cation_site_A3": 22.06, "density_g_per_cm3": 5.688, "by_element": {"Ga": {"coordination": 3.9, "bond_A": 1.937, "bader_charge_e": 1.65, "born_charge_11_33_e": [2.58, 2.7], "shift_against_N_pm_per_MV_per_cm": 0.23, "shift_against_N_pm_per_percent_of_strain": 0.83}, "Be": {"coordination": 3.2, "bond_A": 1.707, "bader_charge_e": 1.72, "born_charge_11_33_e": [1.59, 1.71], "shift_against_N_pm_per_MV_per_cm": 0.17, "shift_against_N_pm_per_percent_of_strain": 0.26}, "N": {"coordination": 3.8, "bond_A": 1.898, "bader_charge_e": -1.73, "born_charge_11_33_e": [-2.57, -2.69]}}, "largest_shear_stress_that_the_held_shape_leaves_GPa": 0.8, "vacancies'_and_guest_anions'_sites": [{"what": "anion vacancy", "bonded_sites": ["Be", "Be", "Be", "Ga"], "nearest_dopant_A": 1.9, "nearest_vacancy_A": 6.0}, {"what": "anion vacancy", "bonded_sites": ["Be", "Be", "Ga", "Ga"], "nearest_dopant_A": 1.9, "nearest_vacancy_A": 6.0}], "effective_polar_frequency_11_33_per_cm": [571, 547], "ions'_part_of_the_permittivity_33": {"linear": 4.75, "between fields of ±1 MV/cm": 4.75}, "with_the_ions_clamped": {"e33_C_per_m2": -0.76, "C33_GPa": 442}, "ions'_part_of_e33_C_per_m2": {"linear": 1.5, "between strains of ±0.5%": 1.5}}}}, "changes": {"from": "GaN, stress-free", "the wurtzite phase's static permittivity along c": {"r²SCAN+rVV10": -0.33, "r²SCAN": -0.36, "PBEsol": -0.37, "LDA": -0.3, "HSE06": -0.38, "methods_agree_on_the_sign": "yes"}, "the wurtzite phase's e33, in C/m²": {"r²SCAN+rVV10": -0.05, "r²SCAN": -0.05, "PBEsol": -0.04, "LDA": -0.04, "HSE06": -0.05, "methods_agree_on_the_sign": "yes"}, "the wurtzite phase's d33 with its plane clamped, in pm/V": {"r²SCAN+rVV10": 0.03, "r²SCAN": 0.04, "PBEsol": 0.07, "LDA": 0.07, "HSE06": 0.02, "methods_agree_on_the_sign": "too close to tell"}, "the wurtzite phase's thickness coupling kt², in %": {"r²SCAN+rVV10": 0.0, "r²SCAN": 0.0, "PBEsol": 0.0, "LDA": 0.0, "HSE06": 0.0, "methods_agree_on_the_sign": "too close to tell"}, "the wurtzite phase's C33, in GPa": {"r²SCAN+rVV10": -34, "r²SCAN": -33, "PBEsol": -32, "LDA": -35, "HSE06": -33, "methods_agree_on_the_sign": "yes"}}, "r²SCAN+rVV10_structure_of_the_wurtzite_phase": {"cell_A": [[9.454, 0.0, 0.0], [0.0, 10.917, 0.0], [0.0, 0.0, 10.258]], "fractional_positions": {"Ga": "0.0008 0.9981 0.0013; 0.1694 0.2468 0.0028; 0.0007 0.1662 0.2515; 0.1641 0.4179 0.2495; 0.0069 0.9980 0.4998; 0.1741 0.2500 0.4964; 0.9989 0.1615 0.7505; 0.1350 0.4017 0.7601; 0.9952 0.5016 0.0085; 0.1672 0.7498 0.0002; 0.9925 0.6651 0.2542; 0.1689 0.9141 0.2581; 0.0046 0.5010 0.4936; 0.1746 0.7485 0.5049; 0.0035 0.6697 0.7526; 0.1722 0.9171 0.7459; 0.3337 0.9983 0.9997; 0.4995 0.2496 0.9948; 0.3338 0.1588 0.2571; 0.4681 0.4022 0.2587; 0.4961 0.2507 0.5038; 0.3382 0.1654 0.7463; 0.3356 0.5049 0.9848; 0.4993 0.7506 0.0045; 0.3376 0.6683 0.2519; 0.4993 0.9170 0.2577; 0.4919 0.7481 0.5011; 0.4958 0.9170 0.7459; 0.6657 0.0000 0.0021; 0.8341 0.2514 0.0060; 0.6717 0.1710 0.2528; 0.6601 0.9993 0.5000; 0.8342 0.2510 0.4969; 0.6671 0.1664 0.7495; 0.8294 0.4164 0.7412; 0.6632 0.4999 0.9554; 0.8299 0.7494 0.0076; 0.8324 0.9166 0.2527; 0.6632 0.5023 0.4897; 0.8311 0.7499 0.4989; 0.6562 0.6666 0.7438; 0.8315 0.9141 0.7513", "Be": "0.3345 0.9983 0.5024; 0.5360 0.3953 0.7545; 0.3314 0.5026 0.4572; 0.3331 0.7071 0.7657; 0.8724 0.3973 0.2677; 0.6646 0.7071 0.2683", "N": "0.0010 0.9988 0.1906; 0.1706 0.2494 0.1908; 0.0031 0.1676 0.4397; 0.1804 0.4217 0.4404; 0.9999 0.9966 0.6896; 0.1683 0.2496 0.6872; 0.0001 0.1674 0.9403; 0.1640 0.4171 0.9396; 0.9888 0.4936 0.1961; 0.1651 0.7468 0.1898; 0.0019 0.6694 0.4422; 0.1791 0.9182 0.4456; 0.9988 0.5020 0.6851; 0.1783 0.7438 0.6957; 0.9972 0.6660 0.9429; 0.1668 0.9165 0.9370; 0.3338 0.9969 0.1873; 0.5020 0.2503 0.1848; 0.3363 0.1567 0.4439; 0.4864 0.4220 0.4386; 0.3342 0.0024 0.6782; 0.5018 0.2603 0.6921; 0.3337 0.1656 0.9366; 0.4973 0.4136 0.9186; 0.3340 0.5021 0.1764; 0.5111 0.7459 0.1942; 0.3324 0.6528 0.4400; 0.4887 0.9188 0.4451; 0.4852 0.7454 0.6919; 0.3342 0.6712 0.9267; 0.5007 0.9163 0.9377; 0.6664 0.0034 0.1912; 0.8362 0.2626 0.1946; 0.6650 0.1692 0.4405; 0.8351 0.4173 0.4273; 0.6660 0.9998 0.6897; 0.8356 0.2492 0.6870; 0.6691 0.1678 0.9396; 0.8340 0.4164 0.9354; 0.8195 0.7451 0.1963; 0.6635 0.6703 0.4290; 0.8333 0.9189 0.4411; 0.6544 0.4936 0.6874; 0.8302 0.7464 0.6893; 0.6650 0.6678 0.9376; 0.8326 0.9152 0.9411"}}, "run_times": ["one phase's search with PET-MAD, and its r²SCAN+rVV10 relaxations in our DFT code, 2 runs (94 atoms): 362 to 915 s each on 8 vCPUs (AMD EPYC).", "r²SCAN+rVV10 relaxations and responses to fields and strains, for 1 phase, in our DFT code (94 atoms): 115 s on one H200.", "the phases relaxed again in r²SCAN, in our DFT code, with steps from PET-MAD (94 atoms): 64 s on 8 vCPUs (AMD EPYC).", "r²SCAN relaxations and responses to fields and strains, for 1 phase, in our DFT code (94 atoms): 78 s on one H200.", "the phases relaxed again in PBEsol, in our DFT code, with steps from PET-MAD (94 atoms): 45 s on 8 vCPUs (AMD EPYC).", "PBEsol relaxations and responses to fields and strains, for 1 phase, in our DFT code (94 atoms): 74 s on one H200.", "the phases relaxed again in LDA, in our DFT code, with steps from PET-MAD (94 atoms): 44 s on 8 vCPUs (AMD EPYC).", "LDA relaxations and responses to fields and strains, for 1 phase, in our DFT code (94 atoms): 63 s on one H200.", "HSE06 relaxations and responses to fields and strains, for 1 phase, in our DFT code (94 atoms): 207 s on one H200."]}